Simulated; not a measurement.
{"series": "Sn in place of Al at the grain boundaries of IrAl (CsCl type)", "what_changes": "the boundary", "about": "These values are gathered from the members' own records, and the series may have further members that aren't given here. A pair of members is compared in the methods that have both. The methods disagree on it if two put it in opposite orders, each by more than any stated margin, and it's otherwise too close to tell if one is within that margin. Signs are counted likewise. A percentage is null where the mean size is within the margin. Agreement between methods doesn't show that they're right.", "quantities": [{"quantity": "segregation energy, in eV: the guest's lowest form at the boundary less its lowest in the bulk, so negative where it's bound", "methods_and_checks": ["r²SCAN relaxations, from a learned potential's search, with the other methods as single points on those structures, scaled to their own lattices. They're at 0 K, with one guest in a small periodic cell. A guest is kept to its named sort of site, in the bulk too, though it may prefer another. In our tests on 6 cases in conducting compounds, twice the area moved the lowest segregation energy by 0.03 eV on average (3% of the mean size, and at most 0.05 eV), and the change in the work of separation by 0.02 eV on average (2% of the mean size, and at most 0.03 eV). Harder searches on other potentials found a form over 0.05 eV lower, in the bulk or at the boundary, in 1 of 20 random cases, and on the faces in 1 of 20. The wider cells were of NiAl, RuAl and TiN, the searches were in those, ZrN and TaN, and neither had a silicide or an antisite. Too few measurements could be compared to pass or fail our segregation energies in conducting compounds. Against the only one, a loosely measured free energy in NiAl, r²SCAN bound the guest too strongly, by 438% of the measured size."], "members": [{"member": "Σ3 (112)[1-10] symmetric tilt boundary", "r²SCAN": -1.01, "PBEsol": -0.95, "RPBE": -0.94}, {"member": "Σ5 (310)[001] symmetric tilt boundary", "r²SCAN": -2.02, "PBEsol": -1.88, "RPBE": -1.82}, {"member": "Σ3 (111)[1-10] symmetric tilt boundary", "r²SCAN": -2.63, "PBEsol": -2.43, "RPBE": -2.37}], "agreement": {"margin": 0.05, "all methods": {"on_each_member's_sign": {"agree": 3, "disagree": 0}, "on_each_pair's_order": {"agree": 3, "disagree": 0}}, "PBEsol against r²SCAN": {"on_each_member's_sign": {"agree": 3, "disagree": 0}, "on_each_pair's_order": {"agree": 3, "disagree": 0}, "mean_difference": 0.133, "mean_absolute_difference_as_percent_of_the_mean_size": 7.1, "mean_absolute_difference_in_changes_between_members_as_percent_of_their_mean_size": 8.6}, "RPBE against r²SCAN": {"on_each_member's_sign": {"agree": 3, "disagree": 0}, "on_each_pair's_order": {"agree": 3, "disagree": 0}, "mean_difference": 0.177, "mean_absolute_difference_as_percent_of_the_mean_size": 9.4, "mean_absolute_difference_in_changes_between_members_as_percent_of_their_mean_size": 11.7}}}, {"quantity": "change in the ideal work of separation, in eV for each guest, when the boundary is parted into two free faces, with the guest in its lowest form on or just under either face", "methods_and_checks": ["r²SCAN relaxations, from a learned potential's search, with the other methods as single points on those structures, scaled to their own lattices. They're at 0 K, with one guest in a small periodic cell. A guest is kept to its named sort of site, in the bulk too, though it may prefer another. In our tests on 6 cases in conducting compounds, twice the area moved the lowest segregation energy by 0.03 eV on average (3% of the mean size, and at most 0.05 eV), and the change in the work of separation by 0.02 eV on average (2% of the mean size, and at most 0.03 eV). Harder searches on other potentials found a form over 0.05 eV lower, in the bulk or at the boundary, in 1 of 20 random cases, and on the faces in 1 of 20. The wider cells were of NiAl, RuAl and TiN, the searches were in those, ZrN and TaN, and neither had a silicide or an antisite. Too few measurements could be compared to pass or fail our changes to cohesion in conducting compounds. r²SCAN had the right sign for 0 of 2 guests that mechanical tests find to strengthen NiAl's boundaries, or for 2 of 2 with the guest left where the cut finds it. No other compound was checked."], "members": [{"member": "Σ3 (112)[1-10] symmetric tilt boundary", "r²SCAN": -2.28, "PBEsol": -2.15, "RPBE": -2.15}, {"member": "Σ5 (310)[001] symmetric tilt boundary", "r²SCAN": -1.23, "PBEsol": -1.16, "RPBE": -1.27}, {"member": "Σ3 (111)[1-10] symmetric tilt boundary", "note": "So its faces are metastable, and the value of a guest that disturbs them is unsure by up to about 0.3 eV.", "r²SCAN": -1.11, "PBEsol": -1.06, "RPBE": -1.14}], "agreement": {"margin": 0.05, "all methods": {"on_each_member's_sign": {"agree": 3, "disagree": 0}, "on_each_pair's_order": {"agree": 3, "disagree": 0}}, "PBEsol against r²SCAN": {"on_each_member's_sign": {"agree": 3, "disagree": 0}, "on_each_pair's_order": {"agree": 3, "disagree": 0}, "mean_difference": 0.0833, "mean_absolute_difference_as_percent_of_the_mean_size": 5.4, "mean_absolute_difference_in_changes_between_members_as_percent_of_their_mean_size": 6.8}, "RPBE against r²SCAN": {"on_each_member's_sign": {"agree": 3, "disagree": 0}, "on_each_pair's_order": {"agree": 3, "disagree": 0}, "mean_difference": 0.02, "mean_absolute_difference_as_percent_of_the_mean_size": 4.3, "mean_absolute_difference_in_changes_between_members_as_percent_of_their_mean_size": 14.5}}}]}